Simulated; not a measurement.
{"formula": "NiGe", "space_group": "Pnma", "property": "dilute substitutional solute", "of": {"solute": "Zr"}, "method": {"name": "r²SCAN supercell, relaxed in a fixed cell and corrected for its strain", "program": "dft", "known_error": "In pure non-magnetic metals, plain r²SCAN missed 22 measured heats of solution by 0.13 eV on average and up to 0.5, 32 changes of volume by 0.6 Å³ and up to 3.8, with transition metals' the worst, and 18 bindings with a vacancy by 0.07 eV and up to 0.2, and all three heats at saturation were 0.3 to 0.7 eV too high; no compound was checked."}, "notes": ["One atom of Zr took the place of one of Ge or Ni in a supercell of 64 atoms that repeats every 10.5 Å, and the atoms were relaxed in the fixed cell. Each of two unlike sites was calculated.", "No site between the atoms was calculated. Each relaxation kept its starting symmetry, so a lower form with less would have been missed. Zero-point motion and the entropy of vibrations are left out."], "values": {"replaces": "Ge", "heat_of_solution_from_its_element_eV": -0.08, "chemical_potential_of_the_replaced_atom_for_that_heat_from_its_element_eV": -0.23, "heat_of_solution_at_saturation_eV": 2.0, "change_of_volume_Å3_per_solute_atom": 6.4}, "structure": {"cell": {"a": 5.317, "b": 3.443, "c": 5.807}, "sites": [["Ni", "4c", 0.0049, 0.25, 0.1924], ["Ge", "4c", 0.1906, 0.25, 0.5857]], "relaxed_in": "r²SCAN", "starting_structure": "a measured one from the Crystallography Open Database"}, "ground_state": {"method": "r²SCAN", "program": "dft", "energy_above_hull_meV_per_atom": 0, "magnetic_order": "none"}, "notes_on_the_results": {"notes": ["Its heat of solution on Ge is −0.08 eV, counted from ω-Zr (space group P6/mmm, lower in r²SCAN than its usual form), so dissolving it gives off heat. That is for the growth of the host that favours the solute most, with a chemical potential, counted from the element at 0 K, of −0.23 eV for Ge, in equilibrium with solid Ni₃Ge₂ (structure by analogy). It would be 0.67 eV on Ni, in the growth that favours each. At saturation the heat on Ge is 2.00 eV, with chemical potentials, counted from the elements at 0 K, of −2.08 eV for Zr and −0.23 eV for Ge, in equilibrium with solid Ni₃Ge₂ (structure by analogy) and solid Zr₃Ni₄Ge₄ (structure by analogy). The higher that is, the less dissolves.", "Relaxing moves the nearest atoms: 6 Ni by between 0.05 Å inwards and 0.29 Å outwards. By the cell's stress and the host's bulk modulus, each atom of Zr would swell the crystal by 6.4 Å³, or 48% of a mean atom's volume. For the fixed cell's strain, 0.02 eV has been taken off its energy there. The Zr has next to no moment."]}, "run_times": {"this_property": ["Choice of a supercell: 3 s on 16 vCPUs (Intel Xeon).", "r²SCAN single point, 7 runs: from 8 s (8 atoms, 1,536 k-points) to 4.3 min (64 atoms, 192 k-points) on 16 vCPUs (AMD EPYC), summing to 13 min.", "r²SCAN relaxation in a fixed cell, 4 runs (64 atoms, 3×3×3 k-mesh): from 88 s (4 steps) to 3.1 min (5 steps) on 16 vCPUs (AMD EPYC), summing to 8.0 min.", "Together these used 5.7 vCPU-hours.", "Its runs, timed or not, include those on the perfect crystal, but not any shared ones behind its elements' energies and its competing phases."]}}